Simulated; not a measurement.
{"formula": "CuP2", "space_group": "P2_1/c", "property": "relaxed structure and ground state", "method": {"name": "optB86b-vdW", "program": "VASP 6.6.1", "in_general": "The crystal is relaxed with density functional theory in VASP, a plane-wave PAW code, using optB86b-vdW, a nonlocal van der Waals functional, with spin. DFT starts from a learned potential's guess (PET-MAD or PET-OMat) where that lies near the starting structure, and from the starting structure too where the guess goes far. A few collinear magnetic orders are tried wherever a moment survives, and the relaxation keeps the starting symmetry unless such an order lowers it. All this is at 0 K, for perfectly ordered crystals, without zero-point energy, spin–orbit coupling or a Hubbard U. VASP gives the energies, forces and stresses, and our own optimiser moves the atoms and the cell, with the stress corrected for the finite cutoff."}, "values": {"volume_Å3_per_atom": 16.09, "density_g_per_cm3": 4.32, "formation_energy_eV_per_atom": -0.13, "band_gap_eV": 0.81, "least_direct_gap_eV": 0.87, "magnetic_order": "none"}, "structure": {"cell": {"a": 5.787, "b": 4.813, "c": 7.514, "beta": 112.67}, "sites": [["Cu", "4e", 0.1458, 0.0363, 0.4182], ["P", "4e", 0.2441, 0.7218, 0.6983], ["P", "4e", 0.4055, 0.1174, 0.0795]], "relaxed_in": "optB86b-vdW", "starting_structure": "a measured one from the Crystallography Open Database", "before_relaxation": {"space_group": "P2_1/c", "cell": {"a": 5.802, "b": 4.807, "c": 7.525, "beta": 112.68}, "sites": [["Cu", "4e", 0.1435, 0.0395, 0.4158], ["P", "4e", 0.2493, 0.7212, 0.6989], ["P", "4e", 0.4066, 0.1147, 0.0805]]}}, "measured": ["Measured at an unlisted temperature: a = 5.802 Å, b = 4.807 Å, c = 7.525 Å and β = 112.68° (Acta Chemica Scandinavica 19, 229, 1965; COD 1541349). The relaxed volume is 0.3% smaller. In the measured cell, the relaxed fractional coordinates put every atom within 0.03 Å of its measured place."], "notes_on_the_results": {"notes": ["Relaxed CuP₂: space group P2_1/c, 12 atoms in the primitive cell, 16.09 Å³ per atom, 4.32 g/cm³", "Neighbours: Cu has 4 P at 2.26 to 2.47 Å and 1 Cu at 2.47 Å [CuP₄, with angles of 96 to 119°; 1 more P at 3.28 Å]. P1 has 2 P at 2.21 and 2.23 Å and 3 Cu (1 at 2.31, 1 at 2.39 and 1 at 2.47 Å). P2 has 3 P (1 at 2.21, 1 at 2.22 and 1 at 2.23 Å) and 1 Cu at 2.26 Å.", "Formation energy: −0.130 eV per atom, from fcc Cu (space group Fm-3m) and black P (space group Cmce; measured enthalpies start from red P or else from white P, which lies higher).", "Magnetism: no moments survive from a start with parallel spins.", "Band gap (optB86b-vdW): 0.81 eV, indirect, from a point near k = (0, 0.33, 0) to a point near k = (0.09, 0, 0.2). The least direct gap is 0.87 eV, at a point near k = (0.01, 0, 0.18). Here k is in the reciprocal axes of the conventional cell."]}, "run_times": {"this_calculation": ["VASP, optB86b-vdW single point, 2 runs (12 atoms): 29 s (24 k-points, spin-polarised, light settings) and 72 s (120 k-points) on 16 vCPUs.", "The learned potential PET-OMat, finite-difference Hessian to precondition DFT's relaxation, 2 runs (12 atoms): 10 to 11 s each on 4 vCPUs (AMD EPYC).", "VASP, optB86b-vdW relaxation, 2 runs (12 atoms): 86 s (24 k-points, 4 steps) and 3.5 min (120 k-points, 3 steps) on 16 vCPUs.", "VASP, optB86b-vdW single point with band energies (12 atoms, 120 k-points, bands at 287 k-points): 4.2 min on 16 vCPUs (Intel Xeon).", "Together these used 2.9 vCPU-hours."]}}